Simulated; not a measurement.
{"step": "Ti(CH3)2Cp2* → Ti(cyclo[CCHCHCHCH])(CH3)2(Cp)* + H*", "covered_by": "Cl*, 16 in the cell, or 8.8 a nm²", "abbreviations": {"Cp": "cyclopentadienyl, C5H5"}, "face": "C54-TiSi₂(111)", "about": "Part of a network of reactions for the thermal atomic layer deposition of TiSi2 on itself. The slab was cut from the crystal at rev-vdW-DF2's lattice (a = 4.805, b = 8.267, c = 8.541 Å), and is 6.9 Å thick, with its lowest 42% of atoms held and Si outermost. In rev-vdW-DF2 it had the lowest surface energy of 26 endings of 9 low-index faces that aren't polar, each in its smallest cell, at chemical potentials midway between those of the film's equilibria with its two neighbouring solids. In rev-vdW-DF2's tests of this slab with Cl, CO and an adatom, a finer k-mesh than the energies' moved an energy of adsorption by up to 0.01 eV (1.1%), a wider cell (where the site was the same) by 0.006 eV (0.5%), and more held layers by 0.04 eV (3.5%), where the percentages are of those energies' mean size. The film is taken to be this form of the crystal, though it may grow in another, or be amorphous.", "method": "Plane-wave PAW DFT in our DFT code. rev-vdW-DF2 made the structures and vibrations, from starts that learned potentials proposed, and r²SCAN+rVV10, optB88-vdW and RPBE are single points on those structures. optB88-vdW is close kin to rev-vdW-DF2, so their agreement shows little. RPBE has no dispersion, so it binds large fragments too weakly, to the slab and to each other. A star marks what is adsorbed. Energies are electronic, with no zero-point energy unless they say so. PET-MAD ran with D3 dispersion. The slab is Ti32Si64, with its lowest 40 atoms held, in a cell of 1.82 nm² by 27.5 Å, with a dipole correction. Its k-mesh is 2×2 shifted for structures and 2×2 shifted for energies, which are extrapolated from a Gaussian smearing of 0.2 eV. Each energy had a search for lower electronic states. rev-vdW-DF2's also tested for a magnet, and the other methods have spin only where it found one. In a bond or a structure the slab's atoms are marked (s) and the layer's (l), and z is from the slab's highest atom under the layer alone. Atoms count as bonded within 1.22 times the sum of their covalent radii plus 0.1 Å, and hollows of different stacking aren't told apart. Wavenumbers are with the slab held still, so by the reduced mass the stretch of a bond to one of its atoms is too low, by up to about half where that atom is much the lighter. The layer is held still too, so the stretch of a heavy atom's bond to one of its light atoms can be several times too low. The layer's copies are spectators, and whatever the equation names is added to them. Every structure has that same count, which stay whole on the slab but are arranged anew, and its energy is taken against the layer alone, as its own search arranged it, which needn't be the lowest way. What is added can squeeze the spectators into the rest of a small cell, which can cost more than on a wide face at this coverage. Only a metal atom that is added, bare or in a complex, may bond to spectators, and not if one of its ligands is their like. Any other bond to one counts as another species, and so as another step. Whether such a layer would form, or last at a process's temperature, isn't tested here. Each reactant and product is at its lowest found, in a cell of its own with the whole layer. But Ti(CH3)2Cp2* was sought by landing the free molecule, so a lower form may lie behind a barrier. A path may pass through such a form, and the values still count from the given one.", "the_layer_alone_in_rev-vdW-DF2": {"copies_by_their_bonds": {"Cl to 1 Si": 6, "Cl to 1 Si and 1 Ti": 6, "Cl to 2 Ti": 2, "Cl to 1 Si and 2 Ti": 2}, "it_rebuilds_the_face": "It moves atoms of the slab by up to about 1.2 Å."}, "search": "The learned potential PET-MAD began 18 scans and 40 guesses with the bonds half made, tried tops in 112 further arrangements of the spectators, and refined the lowest. A further search put DFT's top on the clean face among the spectators. Another search began from a low pose of Ti(CH3)2Cp2* that DFT had relaxed, and DFT also tried pulling that apart. DFT tried only the lowest few paths, and a lower one may exist. Moves between sites, of the spectators too, are taken to be faster than the step.", "known_errors": ["Against 15 barriers of small molecules on Ru, Rh, Ir and NiAl, derived from measurements (three are those of functionals that match molecular beams, one of them RPBE), the mean absolute error was 0.41 eV (46% of the mean size) in rev-vdW-DF2, 0.50 (55%) in r²SCAN+rVV10, 0.35 (39%) in optB88-vdW and 0.16 (18%) in RPBE. On average rev-vdW-DF2 put the 7 from the gas 0.56 eV (77%) too low, the 5 splittings on the surface 0.29 eV (31%) too low and the 3 recombinations 0.28 eV (22%) too high. In rev-vdW-DF2, 29 differences between them of over 0.2 eV (0.87 on average) were 58% off, and 86% had the right sign. So rev-vdW-DF2 missed our pass mark (0.2 eV and 25%, with differences under 50% off and 85% right in sign). RPBE met it. Trends between faces are barely tested. No measured case had a halogen, a precursor or a large ligand, or was on Mo or a silicide.", "In all 26 whole reactions that were checked against tabulated enthalpies (of metal halides, carbonyls and RuO₄), all four methods put the way from the gaseous precursor to the film too far uphill, by a mean 1.6 to 1.9 eV a molecule (47% to 57% of the mean size). Their spread doesn't show this error, and how it's shared among the steps is unknown.", "That check is of clean faces. Among spectators only two values were checked, water's binding among O on Ru and CO's barrier to burning among O on Rh (with 0.44 of a layer, against the measured 0.5), and the mean absolute error was 0.18 eV (20% of the mean size) in rev-vdW-DF2, 0.33 (37%) in r²SCAN+rVV10, 0.18 (21%) in optB88-vdW and 0.27 (30%) in RPBE. These are too few for a pass.", "A lower arrangement may exist. A fragment that is no step's reactant has seldom had such a start.", "Of 161 random states and tops on covered faces, a search twice as long from another seed found one lower by over 0.1 eV for 29 (18%), by 1.12 eV at most, and only a higher one for 25. It found one for 1 of the 2 that had none.", "In 14 random cases with no spin in the narrower cells, VASP's r²SCAN+rVV10 gave the saddles' heights over their two ends within 0.008 eV of this program's on average (1.0% of their mean size), and 0.04 eV at worst."], "outcome": "The top is a saddle that was converged on DFT's forces, with a negative curvature along its mode. DFT relaxations from its two sides gave the structures before and after it. Those could stop at 0.05 eV/Å, so either may be a shelf and no true minimum.", "top_above_the_reactants_eV": {"covered": {"r²SCAN+rVV10": 3.07, "optB88-vdW": 2.88, "RPBE": 3.26}, "clean": {"rev-vdW-DF2": 0.97, "r²SCAN+rVV10": 1.1, "optB88-vdW": 1.14, "RPBE": 1.58}}, "top_above_the_free_molecule_eV": {"covered": {"r²SCAN+rVV10": 2.22, "optB88-vdW": 1.9, "RPBE": 3.97, "signs": "agree"}, "clean": {"rev-vdW-DF2": 0.3, "r²SCAN+rVV10": 0.39, "optB88-vdW": 0.33, "RPBE": 1.95}}, "rise_of_the_top_from_the_clean_face_eV": {"r²SCAN+rVV10": 1.82, "optB88-vdW": 1.56, "RPBE": 2.02, "signs": "agree"}, "rates": {"about": "By transition-state theory, at kT/h over the highest in free energy of the top and the two sides, with no tunnelling, diffusion or count of equivalent paths. Where two fragments meet, a constant is per site, and is to be multiplied by both coverages. The adsorbate's atoms vibrate harmonically on a rigid slab, with imaginary modes and those under 50 cm⁻¹ raised to that, which understates the entropy of what is loosely bound. They leave out the layer's own vibrations and the entropy of its arrangements. The products apart have no energy here, so no rise to them is counted.", "°C": [200, 300, 400], "forward": {"rev-vdW-DF2_zero_point_change_to_the_top_eV": -0.21, "rev-vdW-DF2_prefactor_over_the_top_at_300_°C_per_s": "1.1e+13", "log10_rate_constant_per_s": {"rev-vdW-DF2": [-14.8, -9.8, -6.4], "r²SCAN+rVV10": [-17.5, -12.1, -8.3], "optB88-vdW": [-15.5, -10.4, -6.8], "RPBE": [-19.5, -13.7, -9.7], "range": [4.7, 3.9, 3.3], "range_without_RPBE": [2.7, 2.3, 1.9]}}, "from_the_gas": {"about": "Of an ideal gas that is trapped at every collision, and then either leaves or takes this step, on 15 sites a nm². It assumes a free way to where the path begins, which may be a ready hole in the layer, so the real chance may be orders of magnitude lower.", "collisions_per_site_and_s_at_10_Pa": [5600.0, 5100.0, 4700.0], "log10_chance_per_collision_if_the_way_in_is_free": {"rev-vdW-DF2": [-26.1, -22.4, -19.7], "r²SCAN+rVV10": [-28.1, -24.0, -21.1], "optB88-vdW": [-24.7, -21.2, -18.7], "RPBE": [-46.8, -39.5, -34.2], "range": [22.1, 18.3, 15.5], "range_without_RPBE": [3.4, 2.8, 2.4]}}}, "in_rev-vdW-DF2": {"apart": {"Ti(CH3)2Cp2*": "C to 1 Si"}, "along_the_path": {"before": {"eV_against_the_top_on_the_structures_mesh": -1.99, "parting_C10–H11_Å": 1.08, "bonded": "it lies clear of the slab"}, "top": {"eV_against_the_top_on_the_structures_mesh": 0.0, "parting_C10–H11_Å": 1.59, "bonded": "C to 1 Si; H to 1 Si"}, "after": {"eV_against_the_top_on_the_structures_mesh": -1.68, "parting_C10–H11_Å": 2.89, "bonded": "C to 1 Si; H to 1 Si and 1 Ti"}}, "at_the_top": {"bonds_to_the_slab_Å": {"C10–Si(s)": [1.99], "H11–Si(s)": [1.6]}, "own_bonds_Å": {"Ti1–C2": 2.16, "Ti1–C6": 2.15, "Ti1–C10": 2.53, "Ti1–C12": 2.36, "C10–C12": 1.44, "Ti1–C14": 2.38, "C12–C14": 1.42, "Ti1–C16": 2.46, "C14–C16": 1.41, "Ti1–C18": 2.54, "C10–C18": 1.42, "C16–C18": 1.41, "Ti1–C20": 2.38, "Ti1–C22": 2.39, "C20–C22": 1.42, "Ti1–C24": 2.41, "C22–C24": 1.41, "Ti1–C26": 2.42, "C24–C26": 1.42, "Ti1–C28": 2.4, "C20–C28": 1.42, "C26–C28": 1.41}, "bader_charge_e": -0.47, "bader_charges_e": {"Ti1": 1.71, "C2": -0.37, "C6": -0.4, "C10": -0.56, "C12": -0.16, "C14": -0.12, "C16": -0.09, "C18": -0.09, "C20": -0.15, "C22": -0.14, "C24": -0.11, "C26": -0.11, "C28": -0.11}, "work_function_eV": {"the_layer_alone": 5.46, "with_it": 5.01}, "wavenumbers_cm-1": "1201i 28 33 40 66 82 93 150 173 181 197 213 224 232 237 244 256 278 295 316 325 389 462 476 522 528 562 579 595 600 643 673 776 790 803 808 813 821 823 831 832 835 852 892 900 907 1008 1011 1016 1046 1055 1059 1064 1106 1119 1124 1134 1204 1253 1300 1337 1371 1372 1382 1392 1395 1400 1404 1418 1434 1439 1700 2923 2926 3002 3003 3007 3014 3133 3136 3140 3149 3151 3153 3163 3166 3170", "to_the_nearest_spectators_Å": ["H19–Cl(l) 2.45", "H13–Cl(l) 2.61", "C10–Cl(l) 3.06"], "structure_Å": "Ti1 0.00 0.00 4.44; C2 -0.13 -1.89 5.48; H3 0.82 -2.07 6.00; H4 -0.29 -2.68 4.74; H5 -0.94 -1.93 6.23; C6 1.72 -0.60 3.29; H7 2.51 -0.89 4.01; H8 1.50 -1.48 2.67; H9 2.15 0.20 2.65; C10 -1.00 -0.06 2.11; H11 0.35 -0.59 1.44; C12 -1.35 1.12 2.85; H13 -1.14 2.14 2.56; C14 -2.21 0.71 3.90; H15 -2.72 1.38 4.58; C16 -2.29 -0.70 3.89; H17 -2.85 -1.32 4.59; C18 -1.54 -1.18 2.80; H19 -1.40 -2.22 2.53; C20 -0.39 1.59 6.16; H21 -1.40 1.80 6.49; C22 0.31 2.27 5.12; H23 -0.07 3.08 4.51; C24 1.60 1.70 5.03; H25 2.38 1.99 4.32; C26 1.70 0.68 6.01; H27 2.56 0.03 6.16; C28 0.48 0.62 6.71; H29 0.24 -0.07 7.51; Si(s) -0.36 0.18 0.24; Cl(l) 0.44 -3.75 1.99; Cl(l) -0.66 4.65 2.02; Cl(l) 0.93 1.95 0.84"}}, "notes": ["Ti(CH3)2Cp2* is bound differently on the clean face (no bond to the slab), so the two faces' values are of unlike states.", "In RPBE the reactant lies above the free molecule at this structure, so barriers and rates from that state mean little there."], "notes_on_the_results": {"doubts": ["Ti(CH3)2Cp2*, with the layer, moves an atom of the slab by about 1.77 Å, so it doesn't simply lie on the face as that was cut.", "The top, with the layer, moves an atom of the slab by about 1.71 Å, so it doesn't simply lie on the face as that was cut."]}, "run_times": ["a search for a fragment's layers with the learned potential PET-MAD (128 atoms): 3,250 s on 16 vCPUs (AMD EPYC).", "anneals by molecular dynamics, and relaxations with a learned potential, and not DFT (112 atoms): 88 s on one shared H100.", "relaxations with a learned potential, and not DFT (112 atoms): 1 s on one shared H100.", "rev-vdW-DF2 relaxation of a slab in our DFT code, 5 runs (112 atoms): 82 to 355 s each on 16 vCPUs (AMD EPYC, Intel Xeon).", "rev-vdW-DF2 single point on a slab in our DFT code, with a search for lower electronic states, 4 runs (112 to 141 atoms): 35 to 757 s each on 16 vCPUs (AMD EPYC, Intel Xeon).", "a search for a fragment's poses with the learned potential PET-MAD (125 atoms): 930 s on 16 vCPUs (AMD EPYC).", "a search for a step's saddles with the learned potential PET-MAD, 4 runs (125 to 141 atoms): 1,558 to 5,115 s each on 16 vCPUs (AMD EPYC, Intel Xeon).", "a search for a fragment's poses among spectators with the learned potential PET-MAD (141 atoms): 1,213 s on 16 vCPUs (Intel Xeon).", "rev-vdW-DF2 search for a saddle and its ends in our DFT code, with the learned potential PET-MAD choosing the steps, 5 runs (141 atoms): 1,065 to 2,603 s each on 16 vCPUs (AMD EPYC, Intel Xeon).", "r²SCAN+rVV10 single point on a slab in our DFT code, with a search for lower electronic states, 2 runs (112 to 141 atoms): 102 to 260 s each on 16 vCPUs (AMD EPYC, Intel Xeon).", "optB88-vdW single point on a slab in our DFT code, with a search for lower electronic states, 2 runs (112 to 141 atoms): 71 to 84 s each on 16 vCPUs (AMD EPYC, Intel Xeon).", "RPBE single point on a slab in our DFT code, with a search for lower electronic states, 2 runs (112 to 141 atoms): 30 to 48 s each on 16 vCPUs (AMD EPYC).", "rev-vdW-DF2 force constants of an adsorbate by finite differences in our DFT code, 5 runs (141 atoms): 784 to 3,030 s each on 16 vCPUs (AMD EPYC, Intel Xeon)."]}